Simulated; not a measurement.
{"formula": "ZnS", "space_group": "P3m1", "property": "surface energy and band edges", "of": {"face": "(1 1 -2 2)", "terminations": ["half a plane of S, with half a plane of Zn at 0.12 Å, half a plane of S at 0.47 Å, half a plane of Zn at 0.59 Å, half a plane of S at 0.94 Å, half a plane of Zn at 1.06 Å, half a plane of S at 1.41 Å, half a plane of Zn at 1.53 Å and S at 1.88 Å beneath it as cut", "half a plane of Zn, with half a plane of S at 0.12 Å, half a plane of Zn at 0.47 Å, half a plane of S at 0.59 Å, half a plane of Zn at 0.94 Å, half a plane of S at 1.06 Å, half a plane of Zn at 1.41 Å, half a plane of S at 1.53 Å and Zn at 1.88 Å beneath it as cut"]}, "method": {"name": "r²SCAN on a slab", "program": "dft"}, "notes": ["The cut isn't flat, but goes round some atoms.", "The cut breaks 10.8 Zn–S (2.33 to 2.34 Å) bonds per nm², for the two new faces together.", "The slab's two sides differ, so its energy and stress are their means, and any pair of numbers is in the order of the terminations.", "The slab is bare and stoichiometric. A learned potential (PET-OMat) chose its cut.", "The remaining notes are on the crystal's structure and ground state.", "The gap in r²SCAN is typically 20 to 30% too narrow, by our tests."], "caution": "Some of these results are doubtful; see the notes after them.", "structure": {"cell": {"a": 3.809, "c": 24.933}, "sites": [["Zn", "1a", 0, 0, 0], ["Zn", "1a", 0, 0, 0.2502], ["Zn", "1a", 0, 0, 0.5004], ["Zn", "1b", "1/3", "2/3", 0.125], ["Zn", "1b", "1/3", "2/3", 0.3754], ["Zn", "1b", "1/3", "2/3", 0.7502], ["Zn", "1c", "2/3", "1/3", 0.6252], ["Zn", "1c", "2/3", "1/3", 0.8752], ["S", "1a", 0, 0, 0.0936], ["S", "1a", 0, 0, 0.3439], ["S", "1a", 0, 0, 0.594], ["S", "1b", "1/3", "2/3", 0.2187], ["S", "1b", "1/3", "2/3", 0.4691], ["S", "1b", "1/3", "2/3", 0.8439], ["S", "1c", "2/3", "1/3", 0.7188], ["S", "1c", "2/3", "1/3", 0.9688]], "relaxed_in": "r²SCAN", "starting_structure": "a calculated one from the Materials Project", "slab": {"atoms": 144, "thickness_A": 16.9, "surface_cell": {"a": 6.6, "b": 25.22, "gamma": 90.0}}}, "values": {"mean_surface_energy_J_per_m2": null, "ionisation_energy_eV": null, "electron_affinity_eV": null}, "ground_state": {"method": "r²SCAN", "program": "dft", "energy_above_hull_meV_per_atom": 0, "magnetic_order": "none"}, "notes_on_the_results": {"notes": ["As cut, the slab has an electric field inside, from a polar cut or from charge that passes between its sides, and it wasn't relaxed. Another termination of this face needn't have one. Such a field tilts a slab's levels, and makes its energy depend on its thickness. So its figures are unreliable, and none is given as a value."], "on_the_method": {"known_error": "None applies, since it gives no value."}}, "run_times": {"this_property": ["The learned potential PET-OMat, first guess at the structure, which DFT may not use (16 atoms): 10 s on 4 vCPUs (AMD EPYC).", "The learned potential PET-OMat, screening and relaxations of candidate slabs, 5 runs: from 40 s (at most 128 atoms, 1 face) to 6.7 min (at most 128 atoms, 14 faces) on 16 vCPUs, summing to 12 min.", "r²SCAN relaxation in a fixed cell, 7 runs (cell with vacuum): from 31 s (96 atoms, 3 k-points, 3 steps) to 3.0 min (96 atoms, 20 k-points, 3 steps) on 16 vCPUs (AMD EPYC), summing to 9.0 min.", "r²SCAN single point, 22 runs: from 22 s (96 atoms, 2 k-points, cell with vacuum) to 21 min (144 atoms, 27 k-points, cell with vacuum) on 16 vCPUs, summing to 94 min.", "r²SCAN single point, 5 runs (16 atoms): from 19 s (48 k-points) to 66 s (176 k-points) on 4 vCPUs (AMD EPYC), summing to 2.6 min.", "r²SCAN single point with band energies, 3 runs (cell with vacuum): from 3.5 min (96 atoms, 16 k-points, bands at 15 k-points) to 5.5 min (96 atoms, 45 k-points, bands at 15 k-points) on 16 vCPUs (AMD EPYC), summing to 14 min.", "r²SCAN single point with band energies (16 atoms, 36 k-points, bands at 1 k-point): 10 s on 4 vCPUs (AMD EPYC).", "HSE06 single point, 4 runs: from 18 s (16 atoms, 36 k-points) to 4.4 min (64 atoms, 6 k-points, cell with vacuum) on 16 vCPUs (AMD EPYC), summing to 10 min.", "Together these used 37 vCPU-hours.", "These runs were for 7 cuts of its faces together."]}}